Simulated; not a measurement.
{"film": "amorphous In–Ga–Zn oxide (In:Ga:Zn = 2:3:1)", "defect": "one added H", "series": "Added H atoms in amorphous In–Ga–Zn oxide (In:Ga:Zn = 2:3:1), from site to site", "method": "Plane-wave PAW DFT in our DFT code, at the one k-point (¼, ¼, ¼) and at the film's own fixed lattice. r²SCAN found the structures, with the middle of a smooth cutoff at 330 eV in the searches and then at 540 eV. HSE06, DD-PBE0 and HISS are single points at those structures, at 510 eV. DD-PBE0 has 1/ε∞ = 0.282 of exact exchange, by the film's calculated ε∞, and HISS is a double range-separated hybrid. An even number of electrons was relaxed without spin, and then tested for a lower magnetic state in r²SCAN, but in the hybrids only at saddles with a narrow gap. \"HSE06, relaxed\" is no single point, but has each structure converged again in HSE06. At each charge DFT relaxed starting structures about the site, and for a full shell that stayed there a learned potential proposed more. The lowest form at the site was taken, which needn't be the lowest in the cell. Where hops were searched, it then settled, step by step, into any lower minimum that it reaches with its electrons kept, either over less than 0.2 eV or, if that minimum is no hop away, by a way no higher than its lowest hop. Values are for the settled form unless they say otherwise. H was searched throughout one sphere, of radius 3.5 Å about an O, so its forms lie at different places. At +1 it's a hydroxyl. At −1 it was searched as H⁻ on metal, and separately as a hydroxyl beside two electrons that metals trap within 4.2 Å of the H, and a level takes the lower of those in each method unless it says otherwise. That second search mostly began by drawing two metals together as the O between them made way. It had no learned potential, hops or settling, so how fast its form arises is unknown, and charge 0 wasn't started from it. A hop moves an O or H by over 1.5 Å to another site, or changes what an H is bonded to. It keeps any trapped electrons at every minimum and saddle on its way, and in r²SCAN has a barrier back of at least 0.15 eV. Its barrier is r²SCAN's highest saddle over the start, with no zero-point energy or correction for images. Where it has several, those within 0.1 eV of that one were tested too, and some lower ones, as where its prefactor is large. Its rate adds the waiting time over any of them that lengthens the wait by a quarter or more in some method. An untested one may still be the slowest. A rate is along that one way, and counts no time in any minimum but the start. A hop's end may fall further. A single hop may be undone, so these aren't the activation energies of diffusion. Climbing-image nudged elastic bands (NEBs) ran towards the likeliest neighbouring minima. A saddle was sought at each hump, and any that converged was relaxed down both sides, until saddles, or NEBs with no hump, joined the two ends, or a few rounds had run. The lowest hops found are given, with each sort of end in turn. Rates are from harmonic transition-state theory with quantum modes and no thermal expansion, times Skodje and Truhlar's tunnelling factor for a parabolic barrier. A prefactor is one saddle's rate divided by exp(−barrier/kT), so it includes the zero-point energy, which the barrier leaves out. Every method's rate has r²SCAN's prefactor, in which any other mode within 15 cm⁻¹ of zero counts as 15. The modes are the whole cell's, at the lower cutoff. Structures and charges are r²SCAN's. In, Ga and Zn count as bonded to O within 2.65, 2.35 and 2.5 Å, and to H within 2.45, 2.2 and 2.25. A bond to O is broken or made if it passes that by 0.15 Å on both sides. Coordinates are in Å from the O, the vacant site, the H or the middle of two H.", "film's_making": "The film is modelled by 8 cubic, periodic and stoichiometric cells of 174 atoms, with no surface and no hydrogen of their own. A learned potential cooled each from a melt, at 10 K/ps from 1,900 to 700 K, at no pressure. r²SCAN relaxed the cells to zero pressure, though a cube keeps a shear stress of about 1 GPa, and aged them: it put a vacancy (neutral, and +2) or a proton at each O, or a hydride beside each metal atom, relaxed, undid that and relaxed again, and kept any form that was over 0.04 eV lower with no O–O or metal–metal bond. A wider search can still find lower ones. A sputtered or ALD film isn't made so, and its structure may differ.", "known_errors": "At 34 sites r²SCAN's search was repeated with twice the effort and another seed. Of their 50 lowest barriers, 37 stayed within 0.05 eV. The rest moved by a median of 24%, and three several-fold, mostly as the defect began in another form. At the full cutoff and with opposite finite differences, 12 hops' r²SCAN prefactors moved by 0.08 of a decade (root mean square; 20%), but the harmonic approximation itself wasn't tested. Converged again in cells eight times as large, in r²SCAN at the lower cutoff, 61 barriers moved by 0.10 eV (root mean square; 12% of their mean), and most where the defect rearranges the film widely. Nine more had saddles whose filled level lay over r²SCAN's conduction edge or within 0.3 eV of it, and at least four of those ionised. Even with their electrons kept at the defect, the nine fell by 25% on average (17% in HSE06 at those structures), and two by over 75%. At the same structures, 31 r²SCAN barriers differed in VASP by 0.05 eV (root mean square; 6%). Against the RPA at the same structures, 36 barriers of defects with H were on average 12% lower in r²SCAN, and 7 to 8% in HSE06 and DD-PBE0, while HISS's scattered by 12%. For 24 of bare vacancies, the root mean square difference was 5% in HSE06 and DD-PBE0, 10% in r²SCAN and 14% in HISS. ", "lab_check": "We found no measurement of single hops in a film, or of H⁻'s, so only H⁺'s long-range diffusion was tested. For H⁺ in crystalline In₂O₃, HSE06's diffusivity at 450 °C was 6 times the measured one, within our bar of 30 times, but its activation energy was 44% (0.21 eV) too high, which misses our bar of 25%. In amorphous InGaZnO₄, HSE06's diffusivity (a geometric mean of eight cells) was off from four measured ones by a factor of 12 (from the logarithms' root mean square), within the bar of 30, being about 12 times too low at 100 °C and 19 times too high at 400. Its activation energy was 54% (0.44 eV) over the slope through those four, which misses the bar of 25%, and the other methods' were 46 to 68% over. The search was widened after the first comparison, in which HSE06 had a factor of 14 and 61%. The four are from one study, by way of a later paper's figure, of films rich in H whose ratio we took to be 1:1:1, and don't lie on one line: deuterium's slope up to 200 °C is 0.89 eV, and H's from 300 °C is 1.29. In crystalline ZnO, where we set no bar as measured slopes disagree, HSE06's diffusivity at 300 °C was about 85 times two measured ones, which traps may lower. Models of films' anneals and transistors' drift that were built on like calculations have missed their tests against measurements.", "cell": {"atoms": "In24 Ga36 Zn12 O102", "side_Å": 12.95, "film's_density_g/cm³": 5.81}, "site": "cell 3, site 169, an O that was chosen at random, apart from its cell's others", "charges": [{"charge": "+1", "start": {"hydrogen_is": "a hydroxyl", "hydrogen": [{"nearest_O_Å": 0.972, "next_O_Å": 2.21, "between_those_O_Å": 3.09, "nearest_O's_metals": "Ga at 2.01 Å (5 O), In at 2.18 Å (6 O), In at 2.38 Å (6 O)", "Bader_charge_e": 0.6}]}, "search": "18 relaxations at neighbouring places, 31 NEBs and 36 saddles", "hops": [{"hop": "the proton moves to another O", "saddles_on_the_way": 1, "H_moves_Å": [1.36], "film's_change": {"furthest_move": "O by 0.68 Å", "move_over_0.5_Å": "1 O", "bonds_broken": "1 In–O", "bonds_made": "1 In–O"}, "saddle": {"its_unstable_mode_moves_most": "H", "hydrogen": [{"nearest_O_Å": 1.238, "next_O_Å": 1.27, "between_those_O_Å": 2.49, "nearest_O's_metals": "In at 2.10 Å (5 O), In at 2.19 Å (5 O), In at 2.23 Å (6 O)", "Bader_charge_e": 0.6}], "atoms_within_3.5_Å_of_the_moving_H_xyz": "H 0.00 0.00 0.00; O 1.16 -0.13 0.41; O -1.11 0.38 -0.48; Ga -0.33 2.07 -1.05; O -0.06 -2.12 -1.11; In 0.55 1.09 2.17; O 0.82 0.98 -2.19; O 0.46 2.47 0.63; O -0.63 -0.59 2.46; In 1.24 -2.22 0.65; In -0.65 -0.62 -2.47; In 2.56 0.21 -1.24; In -3.18 -0.30 -0.48", "imaginary_wavenumber_cm⁻¹": 1135}, "end": {"hydrogen_is": "a hydroxyl", "hydrogen": [{"nearest_O_Å": 0.993, "next_O_Å": 1.89, "between_those_O_Å": 2.87, "nearest_O's_metals": "In at 2.15 Å (5 O), In at 2.24 Å (6 O), In at 2.32 Å (6 O)", "Bader_charge_e": 0.61}]}, "end_over_the_start_eV": {"r²SCAN": 0.65, "HSE06": 0.59, "DD-PBE0": 0.58, "HISS": 0.54, "HSE06, relaxed": 0.61}, "barrier_eV": {"r²SCAN": 0.88, "HSE06": 0.85, "DD-PBE0": 0.86, "HISS": 0.86, "HSE06, relaxed": 0.87}, "barrier's_range_across_methods": {"eV": 0.03, "percent_of_their_mean": 4}, "zero-point_change_eV": -0.09, "rates": {"100 °C": {"prefactor_THz": 330.0, "log10_of_the_rate_per_second": {"r²SCAN": 2.6, "HSE06": 3.0, "DD-PBE0": 2.9, "HISS": 2.8, "HSE06, relaxed": 2.7}, "range_in_decades": 0.4, "H's_rate_over_D's": 5.3}, "250 °C": {"prefactor_THz": 95.0, "log10_of_the_rate_per_second": {"r²SCAN": 5.5, "HSE06": 5.8, "DD-PBE0": 5.7, "HISS": 5.7, "HSE06, relaxed": 5.6}, "range_in_decades": 0.3, "H's_rate_over_D's": 3.2}, "400 °C": {"prefactor_THz": 51.0, "log10_of_the_rate_per_second": {"r²SCAN": 7.1, "HSE06": 7.3, "DD-PBE0": 7.3, "HISS": 7.2, "HSE06, relaxed": 7.2}, "range_in_decades": 0.2, "H's_rate_over_D's": 2.5}}}, {"hop": "the proton moves to another O", "saddles_on_the_way": 1, "H_moves_Å": [2.22], "film's_change": {"furthest_move": "In by 0.41 Å"}, "saddle": {"its_unstable_mode_moves_most": "H", "hydrogen": [{"nearest_O_Å": 1.189, "next_O_Å": 1.3, "between_those_O_Å": 2.38, "nearest_O's_metals": "Ga at 2.04 Å (5 O), Ga at 2.05 Å (5 O), In at 2.12 Å (5 O)", "Bader_charge_e": 0.6}], "atoms_within_3.5_Å_of_the_moving_H_xyz": "H 0.00 0.00 0.00; O 0.84 0.78 0.31; O -0.61 -0.62 -0.96; Ga 0.55 0.76 -1.71; O -1.39 2.06 0.12; In 1.78 -0.45 1.77; O 0.27 -1.90 2.00; Ga 0.39 2.78 0.33; Ga -2.15 1.11 1.45; O -0.99 0.55 2.79; O -2.83 -0.61 1.04; O 1.68 -0.46 -2.55; In -2.51 -1.58 -0.87; O 2.80 -1.53 0.28; O 1.17 2.58 -1.52; O -0.67 1.23 -3.06; In 0.08 -1.93 -2.80", "imaginary_wavenumber_cm⁻¹": 1137}, "end": {"hydrogen_is": "a hydroxyl", "hydrogen": [{"nearest_O_Å": 0.973, "next_O_Å": 2.14, "between_those_O_Å": 2.99, "nearest_O's_metals": "Ga at 2.07 Å (5 O), Ga at 2.09 Å (5 O), In at 2.24 Å (5 O)", "Bader_charge_e": 0.59}]}, "end_over_the_start_eV": {"r²SCAN": 0.74, "HSE06": 0.75, "DD-PBE0": 0.77, "HISS": 0.83, "HSE06, relaxed": 0.75}, "barrier_eV": {"r²SCAN": 1.1, "HSE06": 1.09, "DD-PBE0": 1.11, "HISS": 1.17, "HSE06, relaxed": 1.09}, "barrier's_range_across_methods": {"eV": 0.09, "percent_of_their_mean": 8}, "zero-point_change_eV": -0.11, "rates": {"100 °C": {"prefactor_THz": 290.0, "log10_of_the_rate_per_second": {"r²SCAN": -0.3, "HSE06": -0.3, "DD-PBE0": -0.5, "HISS": -1.4, "HSE06, relaxed": -0.2}, "range_in_decades": 1.2, "H's_rate_over_D's": 5.7}, "250 °C": {"prefactor_THz": 71.0, "log10_of_the_rate_per_second": {"r²SCAN": 3.3, "HSE06": 3.3, "DD-PBE0": 3.2, "HISS": 2.5, "HSE06, relaxed": 3.4}, "range_in_decades": 0.9, "H's_rate_over_D's": 3.2}, "400 °C": {"prefactor_THz": 36.0, "log10_of_the_rate_per_second": {"r²SCAN": 5.3, "HSE06": 5.4, "DD-PBE0": 5.2, "HISS": 4.8, "HSE06, relaxed": 5.4}, "range_in_decades": 0.7, "H's_rate_over_D's": 2.5}}}, {"hop": "the proton moves to another O", "saddles_on_the_way": 3, "H_moves_Å": [3.74], "film's_change": {"furthest_move": "Zn by 0.98 Å", "move_over_0.5_Å": "1 Zn", "bonds_made": "1 Zn–O"}, "saddle": {"its_unstable_mode_moves_most": "H", "hydrogen": [{"nearest_O_Å": 1.226, "next_O_Å": 1.24, "between_those_O_Å": 2.45, "nearest_O's_metals": "Ga at 1.84 Å (4 O), Zn at 2.12 Å (5 O), Ga at 2.14 Å (5 O)", "Bader_charge_e": 0.61}], "atoms_within_3.5_Å_of_the_moving_H_xyz": "H 0.00 0.00 0.00; O -0.09 0.30 1.18; O 0.37 -0.35 -1.13; Ga 1.70 -1.30 -0.08; Zn -0.99 2.11 0.52; Zn -1.58 -0.54 -1.80; O -2.25 0.92 -0.54; Ga 1.80 1.23 1.55; Ga -0.85 -0.60 2.60; O 0.04 2.56 -1.21; O 2.49 1.39 -0.26; O 0.72 -2.77 0.33; O 2.43 -0.57 1.44; In 1.48 1.21 -2.23; O -2.57 -1.77 -0.64; O 0.80 2.80 1.54", "imaginary_wavenumber_cm⁻¹": 942}, "end": {"hydrogen_is": "a hydroxyl", "hydrogen": [{"nearest_O_Å": 0.98, "next_O_Å": 1.98, "between_those_O_Å": 2.89, "nearest_O's_metals": "Zn at 2.04 Å (4 O), In at 2.20 Å (6 O), Ga at 2.28 Å (5 O)", "Bader_charge_e": 0.59}]}, "end_over_the_start_eV": {"r²SCAN": 0.79, "HSE06": 0.81, "DD-PBE0": 0.83, "HISS": 0.91, "HSE06, relaxed": 0.82}, "barrier_eV": {"r²SCAN": 1.12, "HSE06": 1.16, "DD-PBE0": 1.2, "HISS": 1.3, "HSE06, relaxed": 1.17}, "barrier's_range_across_methods": {"eV": 0.19, "percent_of_their_mean": 16}, "zero-point_change_eV": -0.15, "rates": {"100 °C": {"prefactor_THz": 490.0, "log10_of_the_rate_per_second": {"r²SCAN": -0.4, "HSE06": -1.0, "DD-PBE0": -1.5, "HISS": -2.9, "HSE06, relaxed": -1.1}, "range_in_decades": 2.5, "H's_rate_over_D's": 4.9}, "250 °C": {"prefactor_THz": 120.0, "log10_of_the_rate_per_second": {"r²SCAN": 3.3, "HSE06": 2.9, "DD-PBE0": 2.5, "HISS": 1.5, "HSE06, relaxed": 2.8}, "range_in_decades": 1.8, "H's_rate_over_D's": 3.1}, "400 °C": {"prefactor_THz": 59.0, "log10_of_the_rate_per_second": {"r²SCAN": 5.4, "HSE06": 5.1, "DD-PBE0": 4.8, "HISS": 4.0, "HSE06, relaxed": 5.0}, "range_in_decades": 1.4, "H's_rate_over_D's": 2.4}}}]}, {"charge": "−1", "start": {"hydrogen_is": "H on metal", "hydrogen": [{"nearest_O_Å": 2.215, "its_metals": "Ga at 1.54 Å (5 O)", "Bader_charge_e": -0.4}]}, "search": "40 relaxations at neighbouring places, 21 NEBs and 28 saddles", "ionising": "It can give electrons to the conduction band, as it becomes a hydroxyl. In r²SCAN the lowest such way found has its top 0.68 eV over the start. That is only an upper bound, and has no rate, since the band lies well over its true edge at this k-point.", "hops": [{"hop": "H moves among the metals", "saddles_on_the_way": 2, "at_the_highest": "a rearrangement on the way", "H_moves_Å": [1.53], "film's_change": {"furthest_move": "O by 1.50 Å", "move_over_0.5_Å": "5 O and 1 In", "bonds_broken": "2 In–O and 2 Zn–O", "bonds_made": "1 Ga–O and 1 Zn–O"}, "saddle": {"its_unstable_mode_moves_most": "O", "hydrogen": [{"nearest_O_Å": 2.232, "its_metals": "In at 1.80 Å (4 O), Ga at 1.96 Å (4 O)", "Bader_charge_e": -0.41}], "moving_O's_metals": "Ga at 1.76 Å (4 O), Ga at 1.78 Å (4 O)", "atoms_within_3.5_Å_of_the_moving_O_xyz": "O 0.00 0.00 0.00; Ga 0.91 1.43 0.45; Ga -0.86 -1.43 0.62; H -1.59 -0.07 -1.56; O 2.63 0.82 0.48; In -1.69 1.72 -1.49; O -0.93 -2.55 -0.88; O 0.73 2.73 -1.01; O 0.27 -2.39 1.79; O -2.26 1.87 0.67; O -2.49 -1.09 1.50; O 0.39 2.48 1.84; O 2.45 -2.04 -0.78; O 2.06 0.56 -2.52; Ga 0.43 -0.19 -3.39", "imaginary_wavenumber_cm⁻¹": 62}, "end": {"hydrogen_is": "H on metal", "hydrogen": [{"nearest_O_Å": 2.452, "its_metals": "In at 1.78 Å (5 O)", "Bader_charge_e": -0.43}]}, "end_over_the_start_eV": {"r²SCAN": 0.36, "HSE06": 0.34, "DD-PBE0": 0.35, "HISS": 0.39, "HSE06, relaxed": 0.33}, "barrier_eV": {"r²SCAN": 0.57, "HSE06": 0.58, "DD-PBE0": 0.6, "HISS": 0.69}, "barrier's_range_across_methods": {"eV": 0.12, "percent_of_their_mean": 20}, "zero-point_change_eV": -0.05, "rates": {"100 °C": {"prefactor_THz": 210.0, "log10_of_the_rate_per_second": {"r²SCAN": 6.6, "HSE06": 6.5, "DD-PBE0": 6.2, "HISS": 5.0}, "range_in_decades": 1.6, "H's_rate_over_D's": 1.3}, "250 °C": {"prefactor_THz": 170.0, "log10_of_the_rate_per_second": {"r²SCAN": 8.7, "HSE06": 8.7, "DD-PBE0": 8.4, "HISS": 7.5}, "range_in_decades": 1.2, "H's_rate_over_D's": 1.2}, "400 °C": {"prefactor_THz": 150.0, "log10_of_the_rate_per_second": {"r²SCAN": 9.9, "HSE06": 9.8, "DD-PBE0": 9.7, "HISS": 9.0}, "range_in_decades": 0.9, "H's_rate_over_D's": 1.1}}, "notes": ["At the saddle, a run in relaxed HSE06 failed."]}, {"hop": "H moves among the metals", "saddles_on_the_way": 3, "H_moves_Å": [4.39], "film's_change": {"furthest_move": "O by 1.14 Å", "move_over_0.5_Å": "1 O and 1 Zn", "bonds_broken": "1 In–O and 1 Zn–O", "bonds_made": "1 Ga–O"}, "saddle": {"its_unstable_mode_moves_most": "H", "hydrogen": [{"nearest_O_Å": 2.184, "its_metals": "In at 1.82 Å (5 O), In at 2.12 Å (4 O)", "Bader_charge_e": -0.37}], "atoms_within_3.5_Å_of_the_moving_H_xyz": "H 0.00 0.00 0.00; In -1.30 -0.74 1.03; In 2.09 0.35 -0.16; O 1.46 -1.62 0.17; O -1.09 1.39 1.49; O -0.10 -0.17 -2.61; O -2.53 0.32 -0.70; Ga -1.80 1.96 -0.13; O 1.78 1.90 -1.57; Ga 1.42 -1.92 1.97; O -0.81 2.80 -1.41; O -0.73 -2.87 1.34; In -2.06 -0.83 -2.51; Ga 0.89 1.29 -3.07", "imaginary_wavenumber_cm⁻¹": 90}, "end": {"hydrogen_is": "H on metal", "hydrogen": [{"nearest_O_Å": 2.417, "its_metals": "In at 1.78 Å (5 O), In at 1.89 Å (6 O)", "Bader_charge_e": -0.42}]}, "end_over_the_start_eV": {"r²SCAN": 0.05, "HSE06": 0.11, "DD-PBE0": 0.14, "HISS": 0.26, "HSE06, relaxed": 0.09}, "barrier_eV": {"r²SCAN": 0.83, "HSE06": 0.86, "DD-PBE0": 0.88, "HISS": 0.97, "HSE06, relaxed": 0.88}, "barrier's_range_across_methods": {"eV": 0.14, "percent_of_their_mean": 16}, "zero-point_change_eV": -0.06, "other_saddles_that_slow_it": [{"over_r²SCAN's_highest_eV": {"r²SCAN": -0.03, "HSE06": 0.04, "DD-PBE0": 0.05, "HISS": 0.1}, "imaginary_wavenumber_cm⁻¹": 75, "zero-point_change_eV": -0.09, "prefactor_THz": {"100 °C": 70.0, "250 °C": 40.0, "400 °C": 31.0}}], "rates": {"100 °C": {"prefactor_THz": 23.0, "log10_of_the_rate_per_second": {"r²SCAN": 2.1, "HSE06": 1.4, "DD-PBE0": 1.1, "HISS": -0.7, "HSE06, relaxed": 1.2}, "range_in_decades": 2.8, "H's_rate_over_D's": 1.5}, "250 °C": {"prefactor_THz": 15.0, "log10_of_the_rate_per_second": {"r²SCAN": 5.1, "HSE06": 4.6, "DD-PBE0": 4.4, "HISS": 3.1, "HSE06, relaxed": 4.5}, "range_in_decades": 2.0, "H's_rate_over_D's": 1.3}, "400 °C": {"prefactor_THz": 13.0, "log10_of_the_rate_per_second": {"r²SCAN": 6.8, "HSE06": 6.4, "DD-PBE0": 6.2, "HISS": 5.3, "HSE06, relaxed": 6.3}, "range_in_decades": 1.5, "H's_rate_over_D's": 1.2}}, "notes": ["Its rates, and H's over D's (in r²SCAN), count the other saddle given too, while the barrier and the prefactor beside them are those of r²SCAN's highest alone. A height over it is from single points at both saddles, as the search left them, with spin tested only at a narrow gap. Relaxed HSE06 takes HSE06's."]}]}], "note_on_the_runs": "A run of rough relaxations has up to four, with the time of all and the steps of the longest.", "run_times": ["rough r²SCAN relaxations of a search, in our DFT code, 11 runs (175 atoms): 101 to 305 s each on 8 vCPUs (AMD EPYC).", "rough r²SCAN bands, with their saddles and descents, in our DFT code, 52 runs (175 atoms): 97 to 2,171 s each on 8 vCPUs (AMD EPYC, Intel Xeon).", "r²SCAN saddle search and single point, in our DFT code, 6 runs (175 atoms): 226 to 686 s each on 8 vCPUs (AMD EPYC, Intel Xeon).", "single points in HSE06, DD-PBE0, HISS, with the search for lower states, in our DFT code, 8 runs (175 atoms): 710 to 1,739 s each on 16 vCPUs (AMD EPYC, Intel Xeon).", "HSE06 saddle search and single point, in our DFT code, 3 runs (175 atoms): 772 to 3,315 s each on 16 vCPUs (AMD EPYC).", "r²SCAN relaxation and single point, in our DFT code, 5 runs (175 atoms): 207 to 420 s each on 8 vCPUs (AMD EPYC, Intel Xeon).", "HSE06 relaxation and single point, in our DFT code, 2 runs (175 atoms): 26 to 27 s each on one H100.", "the whole cell's rough r²SCAN force constants, by finite differences, in our DFT code, 5 runs (175 atoms): 197 to 307 s each on one H100.", "HSE06 saddle search and single point, in our DFT code (175 atoms): 98 s on one H100.", "HSE06 relaxation and single point, in our DFT code, 3 runs (175 atoms): 467 to 804 s each on 16 vCPUs (AMD EPYC, Intel Xeon).", "the whole cell's rough r²SCAN force constants, by finite differences, in our DFT code, 3 runs (175 atoms): 12,796 to 14,974 s each on 4 vCPUs (AMD EPYC).", "rough r²SCAN relaxations of a search, in our DFT code, 5 runs (175 atoms): 674 to 2,085 s each on 4 vCPUs (AMD EPYC, Intel Xeon).", "single points in HSE06, DD-PBE0, HISS, with the search for lower states, in our DFT code, 2 runs (175 atoms): 54 to 61 s each on one H100.", "single points in r²SCAN, HSE06, DD-PBE0, HISS, with the search for lower states, in our DFT code, 2 runs (175 atoms): 46 to 50 s each on one H100."]}